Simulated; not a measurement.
{"material": "amorphous Y₁O₀.₉₁N₀.₃₉ on 4H-SiC", "family": "amorphous insulators on GaN and silicon carbide", "design": {"channel": "4H-SiC", "host": "Y", "guest": null, "share": 0.5, "nitrogen": 0.3}, "what": "one periodic stack of partly crystallised Y₁O₀.₉₁N₀.₃₉ and 4H-SiC(0001), with two interfaces", "formula": "Y41C120H24N19O45Si120", "method": "Quenched from the melt with the learned potential PET-MAD, and partly relaxed in r²SCAN with the channel's inner planes held. The barriers use this stack's line-up, HSE06 edges for the channel, and dielectric-dependent PBE0 edges for the vibrating glass. The channel is two mirrored halves, whose backs are capped with hydrogen and face each other across a gap.", "check_against_measurements": {"summary": "Barriers for holes were compared with 18 photoemission values from three groups, mostly of simple oxides on GaN. A change of insulator within one group's values was 0.63 eV off, against 1.03 eV for predicting no change, but among the metal oxides alone it was hardly better than predicting no change. Barriers for electrons failed the same check (1.6 eV off, no better than no change), and oxynitrides, the interface's own dipole and the other properties are unchecked.", "properties": {"barrier for holes": {"bar": "missed, with an error in a change of 0.63 eV, where 0.5 was allowed and predicting no change gives 1.03", "least_change_taken_as_resolved": "0.65 eV"}}, "failed": {"barrier for electrons": "an error in a change of 1.63 eV, against a bar of 0.50 and 1.60 for predicting no change"}}, "known_limit": "Against 12 measured cases on GaN and SiC, ten of this method's conduction edges were within about 0.8 eV, as often high as low. MgO's was about 3 eV too low, and that of an oxide of Al and Ti 1.5 eV too high. So a change in the barrier for electrons between insulators was no better than predicting none.", "caveats": ["By our own rule, a cell is partly crystallised if its cations' strongest Bragg peak is over half a perfect crystal's. Glassy ones have 0.15 to 0.4 of it, and some lie between.", "The hybrid's gaps of these glasses can miss those of real films by about 2 eV either way. Silica's is 9.9 eV against a measured 8.9 (Afanas'ev and Stesmans, 2000), and MgO's barriers on GaN are 2.3 eV for holes and 0.1 for electrons, against a measured 1.2 and 2.8 (Supardan and colleagues, 2019)."], "quench_ps": 13.8, "partly_crystallised": true, "strongest_bragg_peak_of_the_cations": 0.579, "barriers_ev": {"electrons": -0.158, "holes": 0.46}, "r2scan_gap_at_one_k_point_ev": 0.41, "largest_force_left_ev_angstrom": 0.093, "structure_from_learned_potential": {"lattice_angstrom": [[9.228, 5.328, 0.0], [-9.228, 5.328, 0.0], [0.0, 0.0, 47.294]], "sites_fractional": [["Si", 0.0004, 0.5064, 0.5785], ["Si", 0.1657, 0.8493, 0.582], ["Si", 0.9973, 0.0046, 0.5794], ["Si", 0.1592, 0.3288, 0.5794], ["Si", 0.3251, 0.6648, 0.5793], ["Si", 0.3377, 0.1731, 0.5805], ["Si", 0.49, 0.5064, 0.5837], ["Si", 0.6708, 0.8387, 0.5786], ["Si", 0.496, 0.9943, 0.5793], ["Si", 0.6652, 0.3445, 0.5821], ["Si", 0.8323, 0.6696, 0.5769], ["Si", 0.8261, 0.1783, 0.5819], ["C", 0.1652, 0.6766, 0.5666], ["C", 0.3345, 0.005, 0.5664], ["C", 0.1671, 0.1665, 0.5662], ["C", 0.3258, 0.4992, 0.5666], ["C", 0.4981, 0.8296, 0.5661], ["C", 0.4985, 0.3428, 0.5676], ["C", 0.6626, 0.6675, 0.5667], ["C", 0.8329, 0.0095, 0.5665], ["C", 0.6592, 0.1704, 0.567], ["C", 0.8325, 0.5026, 0.5657], ["C", 0.9973, 0.8385, 0.566], ["C", 0.9967, 0.3368, 0.5662], ["Si", 0.1667, 0.6689, 0.5266], ["Si", 0.3336, 0.0011, 0.5267], ["Si", 0.1672, 0.1666, 0.5264], ["Si", 0.3324, 0.4995, 0.5267], ["Si", 0.4996, 0.8325, 0.5262], ["Si", 0.4997, 0.3352, 0.5274], ["Si", 0.6657, 0.666, 0.5265], ["Si", 0.8334, 0.0023, 0.5266], ["Si", 0.6652, 0.1676, 0.5271], ["Si", 0.8328, 0.4999, 0.526], ["Si", 0.9998, 0.8341, 0.5262], ["Si", 0.9992, 0.3336, 0.5265], ["C", 0.1667, 0.5, 0.513], ["C", 0.3333, 0.8333, 0.513], ["C", 0.1667, 1.0, 0.513], ["C", 0.3333, 0.3333, 0.513], ["C", 0.5, 0.6667, 0.513], ["C", 0.5, 0.1667, 0.513], ["C", 0.6667, 0.5, 0.513], ["C", 0.8333, 0.8333, 0.513], ["C", 0.6667, 1.0, 0.513], ["C", 0.8333, 0.3333, 0.513], ["C", 0.0, 0.6667, 0.513], ["C", 0.0, 0.1667, 0.513], ["Si", 0.1667, 0.5, 0.473], ["Si", 0.3333, 0.8333, 0.473], ["Si", 0.1667, 1.0, 0.473], ["Si", 0.3333, 0.3333, 0.473], ["Si", 0.5, 0.6667, 0.473], ["Si", 0.5, 0.1667, 0.473], ["Si", 0.6667, 0.5, 0.473], ["Si", 0.8333, 0.8333, 0.473], ["Si", 0.6667, 1.0, 0.473], ["Si", 0.8333, 0.3333, 0.473], ["Si", 0.0, 0.6667, 0.473], ["Si", 0.0, 0.1667, 0.473], ["C", 0.1667, 0.6667, 0.4596], ["C", 0.3333, 0.0, 0.4596], ["C", 0.1667, 0.1667, 0.4596], ["C", 0.3333, 0.5, 0.4596], ["C", 0.5, 0.8333, 0.4596], ["C", 0.5, 0.3333, 0.4596], ["C", 0.6667, 0.6667, 0.4596], ["C", 0.8333, 0.0, 0.4596], ["C", 0.6667, 0.1667, 0.4596], ["C", 0.8333, 0.5, 0.4596], ["C", 0.0, 0.8333, 0.4596], ["C", 0.0, 0.3333, 0.4596], ["Si", 0.1667, 0.6667, 0.4197], ["Si", 0.3333, 0.0, 0.4197], ["Si", 0.1667, 0.1667, 0.4197], ["Si", 0.3333, 0.5, 0.4197], ["Si", 0.5, 0.8333, 0.4197], ["Si", 0.5, 0.3333, 0.4197], ["Si", 0.6667, 0.6667, 0.4197], ["Si", 0.8333, 0.0, 0.4197], ["Si", 0.6667, 0.1667, 0.4197], ["Si", 0.8333, 0.5, 0.4197], ["Si", 0.0, 0.8333, 0.4197], ["Si", 0.0, 0.3333, 0.4197], ["C", 1.0, 0.5, 0.4065], ["C", 0.1667, 0.8333, 0.4065], ["C", 0.0, 0.0, 0.4065], ["C", 0.1667, 0.3333, 0.4065], ["C", 0.3333, 0.6667, 0.4065], ["C", 0.3333, 0.1667, 0.4065], ["C", 0.5, 0.5, 0.4065], ["C", 0.6667, 0.8333, 0.4065], ["C", 0.5, 1.0, 0.4065], ["C", 0.6667, 0.3333, 0.4065], ["C", 0.8333, 0.6667, 0.4065], ["C", 0.8333, 0.1667, 0.4065], ["Si", 1.0, 0.5, 0.3665], ["Si", 0.1667, 0.8333, 0.3665], ["Si", 0.0, 0.0, 0.3665], ["Si", 0.1667, 0.3333, 0.3665], ["Si", 0.3333, 0.6667, 0.3665], ["Si", 0.3333, 0.1667, 0.3665], ["Si", 0.5, 0.5, 0.3665], ["Si", 0.6667, 0.8333, 0.3665], ["Si", 0.5, 1.0, 0.3665], ["Si", 0.6667, 0.3333, 0.3665], ["Si", 0.8333, 0.6667, 0.3665], ["Si", 0.8333, 0.1667, 0.3665], ["C", 0.1667, 0.6667, 0.3532], ["C", 0.3333, 0.0, 0.3532], ["C", 0.1667, 0.1667, 0.3532], ["C", 0.3333, 0.5, 0.3532], ["C", 0.5, 0.8333, 0.3532], ["C", 0.5, 0.3333, 0.3532], ["C", 0.6667, 0.6667, 0.3532], ["C", 0.8333, 0.0, 0.3532], ["C", 0.6667, 0.1667, 0.3532], ["C", 0.8333, 0.5, 0.3532], ["C", 0.0, 0.8333, 0.3532], ["C", 0.0, 0.3333, 0.3532], ["H", 0.1667, 0.6667, 0.3305], ["H", 0.3333, 0.0, 0.3305], ["H", 0.1667, 0.1667, 0.3305], ["H", 0.3333, 0.5, 0.3305], ["H", 0.5, 0.8333, 0.3305], ["H", 0.5, 0.3333, 0.3305], ["H", 0.6667, 0.6667, 0.3305], ["H", 0.8333, 0.0, 0.3305], ["H", 0.6667, 0.1667, 0.3305], ["H", 0.8333, 0.5, 0.3305], ["H", 0.0, 0.8333, 0.3305], ["H", 0.0, 0.3333, 0.3305], ["Si", 0.9954, 0.5169, 0.9995], ["Si", 0.1691, 0.831, 0.007], ["Si", 0.0071, 0.0012, 0.0004], ["Si", 0.174, 0.3392, 0.9991], ["Si", 0.3341, 0.6704, 0.9972], ["Si", 0.3355, 0.1655, 0.9989], ["Si", 0.5081, 0.5019, 0.9965], ["Si", 0.6772, 0.8427, 0.9985], ["Si", 0.5128, 0.0033, 0.9991], ["Si", 0.6645, 0.329, 0.9999], ["Si", 0.8345, 0.6665, 0.0083], ["Si", 0.8453, 0.1787, 0.9964], ["C", 0.1697, 0.667, 0.0148], ["C", 0.338, 0.9999, 0.0124], ["C", 0.1712, 0.1696, 0.013], ["C", 0.341, 0.5053, 0.0118], ["C", 0.5049, 0.8343, 0.0122], ["C", 0.4999, 0.3322, 0.0126], ["C", 0.6699, 0.672, 0.013], ["C", 0.8415, 0.0073, 0.0125], ["C", 0.6735, 0.1692, 0.0131], ["C", 0.8265, 0.4967, 0.0154], ["C", 0.0031, 0.8331, 0.0151], ["C", 0.0072, 0.3465, 0.0115], ["Si", 0.1677, 0.6656, 0.0542], ["Si", 0.335, 0.0005, 0.0536], ["Si", 0.1676, 0.1685, 0.0529], ["Si", 0.3349, 0.501, 0.052], ["Si", 0.5012, 0.8335, 0.0524], ["Si", 0.4992, 0.3332, 0.0526], ["Si", 0.6656, 0.6672, 0.0537], ["Si", 0.8345, 0.0023, 0.0524], ["Si", 0.6683, 0.1667, 0.0527], ["Si", 0.8317, 0.4978, 0.0547], ["Si", 0.0004, 0.8338, 0.0552], ["Si", 0.0013, 0.3357, 0.0521], ["C", 0.1667, 0.5, 0.0664], ["C", 0.3333, 0.8333, 0.0664], ["C", 0.1667, 1.0, 0.0664], ["C", 0.3333, 0.3333, 0.0664], ["C", 0.5, 0.6667, 0.0664], ["C", 0.5, 0.1667, 0.0664], ["C", 0.6667, 0.5, 0.0664], ["C", 0.8333, 0.8333, 0.0664], ["C", 0.6667, 1.0, 0.0664], ["C", 0.8333, 0.3333, 0.0664], ["C", 0.0, 0.6667, 0.0664], ["C", 0.0, 0.1667, 0.0664], ["Si", 0.1667, 0.5, 0.1065], ["Si", 0.3333, 0.8333, 0.1065], ["Si", 0.1667, 1.0, 0.1065], ["Si", 0.3333, 0.3333, 0.1065], ["Si", 0.5, 0.6667, 0.1065], ["Si", 0.5, 0.1667, 0.1065], ["Si", 0.6667, 0.5, 0.1065], ["Si", 0.8333, 0.8333, 0.1065], ["Si", 0.6667, 1.0, 0.1065], ["Si", 0.8333, 0.3333, 0.1065], ["Si", 0.0, 0.6667, 0.1065], ["Si", 0.0, 0.1667, 0.1065], ["C", 0.1667, 0.6667, 0.1198], ["C", 0.3333, 0.0, 0.1198], ["C", 0.1667, 0.1667, 0.1198], ["C", 0.3333, 0.5, 0.1198], ["C", 0.5, 0.8333, 0.1198], ["C", 0.5, 0.3333, 0.1198], ["C", 0.6667, 0.6667, 0.1198], ["C", 0.8333, 0.0, 0.1198], ["C", 0.6667, 0.1667, 0.1198], ["C", 0.8333, 0.5, 0.1198], ["C", 0.0, 0.8333, 0.1198], ["C", 0.0, 0.3333, 0.1198], ["Si", 0.1667, 0.6667, 0.1597], ["Si", 0.3333, 0.0, 0.1597], ["Si", 0.1667, 0.1667, 0.1597], ["Si", 0.3333, 0.5, 0.1597], ["Si", 0.5, 0.8333, 0.1597], ["Si", 0.5, 0.3333, 0.1597], ["Si", 0.6667, 0.6667, 0.1597], ["Si", 0.8333, 0.0, 0.1597], ["Si", 0.6667, 0.1667, 0.1597], ["Si", 0.8333, 0.5, 0.1597], ["Si", 0.0, 0.8333, 0.1597], ["Si", 0.0, 0.3333, 0.1597], ["C", 1.0, 0.5, 0.1729], ["C", 0.1667, 0.8333, 0.1729], ["C", 0.0, 0.0, 0.1729], ["C", 0.1667, 0.3333, 0.1729], ["C", 0.3333, 0.6667, 0.1729], ["C", 0.3333, 0.1667, 0.1729], ["C", 0.5, 0.5, 0.1729], ["C", 0.6667, 0.8333, 0.1729], ["C", 0.5, 1.0, 0.1729], ["C", 0.6667, 0.3333, 0.1729], ["C", 0.8333, 0.6667, 0.1729], ["C", 0.8333, 0.1667, 0.1729], ["Si", 1.0, 0.5, 0.213], ["Si", 0.1667, 0.8333, 0.213], ["Si", 0.0, 0.0, 0.213], ["Si", 0.1667, 0.3333, 0.213], ["Si", 0.3333, 0.6667, 0.213], ["Si", 0.3333, 0.1667, 0.213], ["Si", 0.5, 0.5, 0.213], ["Si", 0.6667, 0.8333, 0.213], ["Si", 0.5, 1.0, 0.213], ["Si", 0.6667, 0.3333, 0.213], ["Si", 0.8333, 0.6667, 0.213], ["Si", 0.8333, 0.1667, 0.213], ["C", 0.1667, 0.6667, 0.2263], ["C", 0.3333, 0.0, 0.2263], ["C", 0.1667, 0.1667, 0.2263], ["C", 0.3333, 0.5, 0.2263], ["C", 0.5, 0.8333, 0.2263], ["C", 0.5, 0.3333, 0.2263], ["C", 0.6667, 0.6667, 0.2263], ["C", 0.8333, 0.0, 0.2263], ["C", 0.6667, 0.1667, 0.2263], ["C", 0.8333, 0.5, 0.2263], ["C", 0.0, 0.8333, 0.2263], ["C", 0.0, 0.3333, 0.2263], ["H", 0.1667, 0.6667, 0.2489], ["H", 0.3333, 0.0, 0.2489], ["H", 0.1667, 0.1667, 0.2489], ["H", 0.3333, 0.5, 0.2489], ["H", 0.5, 0.8333, 0.2489], ["H", 0.5, 0.3333, 0.2489], ["H", 0.6667, 0.6667, 0.2489], ["H", 0.8333, 0.0, 0.2489], ["H", 0.6667, 0.1667, 0.2489], ["H", 0.8333, 0.5, 0.2489], ["H", 0.0, 0.8333, 0.2489], ["H", 0.0, 0.3333, 0.2489], ["Y", 0.1557, 0.7905, 0.8169], ["Y", 0.295, 0.6933, 0.7574], ["Y", 0.7736, 0.5417, 0.9438], ["O", 0.6732, 0.3341, 0.9655], ["Y", 0.0509, 0.2585, 0.878], ["O", 0.6887, 0.8456, 0.6132], ["O", 0.244, 0.9893, 0.85], ["O", 0.2568, 0.8523, 0.731], ["N", 0.9517, 0.3563, 0.8462], ["Y", 0.198, 0.1522, 0.8234], ["N", 0.0773, 0.9307, 0.7934], ["O", 0.82, 0.1156, 0.9027], ["N", 0.4821, 0.5312, 0.6197], ["O", 0.9632, 0.717, 0.8494], ["Y", 0.2618, 0.0106, 0.7623], ["Y", 0.905, 0.027, 0.9375], ["O", 0.7133, 0.6021, 0.7928], ["Y", 0.8651, 0.3799, 0.6457], ["O", 0.9454, 0.0219, 0.8507], ["N", 0.3984, 0.5988, 0.7863], ["O", 0.9022, 0.5018, 0.7303], ["Y", 0.1001, 0.5648, 0.6999], ["O", 0.6145, 0.0033, 0.8453], ["Y", 0.8299, 0.7799, 0.8211], ["Y", 0.42, 0.904, 0.6971], ["O", 0.3774, 0.229, 0.7897], ["O", 0.6917, 0.8463, 0.9642], ["O", 0.8113, 0.785, 0.7316], ["O", 0.9545, 0.6171, 0.671], ["Y", 0.3927, 0.9276, 0.8743], ["O", 0.2685, 0.2869, 0.6746], ["Y", 0.959, 0.5204, 0.8749], ["O", 0.9952, 0.007, 0.614], ["O", 0.8001, 0.4256, 0.9102], ["O", 0.669, 0.7176, 0.671], ["Y", 0.3126, 0.933, 0.9424], ["Y", 0.2926, 0.3679, 0.7612], ["N", 0.3085, 0.7076, 0.6722], ["O", 0.4097, 0.4958, 0.9094], ["N", 0.5382, 0.8346, 0.7327], ["O", 0.6203, 0.7273, 0.8451], ["Y", 0.6536, 0.0309, 0.7583], ["Y", 0.6815, 0.5689, 0.639], ["N", 0.0596, 0.2444, 0.7923], ["Y", 0.5272, 0.1513, 0.6372], ["O", 0.8408, 0.8413, 0.906], ["Y", 0.5023, 0.69, 0.9375], ["Y", 0.0565, 0.918, 0.883], ["O", 0.3021, 0.7099, 0.8442], ["O", 0.4702, 0.0692, 0.9113], ["O", 0.3716, 0.8935, 0.7892], ["Y", 0.7195, 0.9154, 0.8766], ["Y", 0.6108, 0.677, 0.7583], ["O", 0.3075, 0.6555, 0.6142], ["Y", 0.8231, 0.166, 0.8205], ["Y", 0.7442, 0.9002, 0.7016], ["N", 0.5356, 0.5098, 0.9612], ["Y", 0.4013, 0.5763, 0.8691], ["N", 0.0432, 0.3806, 0.6721], ["Y", 0.7945, 0.5914, 0.7068], ["Y", 0.1679, 0.0576, 0.6446], ["O", 0.7317, 0.2457, 0.7841], ["Y", 0.5017, 0.8058, 0.815], ["Y", 0.2545, 0.4453, 0.6458], ["O", 0.107, 0.4715, 0.8992], ["O", 0.5203, 0.012, 0.9649], ["Y", 0.8388, 0.0357, 0.6388], ["N", 0.978, 0.5703, 0.9662], ["O", 0.3339, 0.144, 0.9646], ["O", 0.7326, 0.9225, 0.7902], ["N", 0.1639, 0.8803, 0.6173], ["N", 0.3127, 0.6762, 0.9615], ["Y", 0.0683, 0.2343, 0.7023], ["O", 0.004, 0.5162, 0.6131], ["O", 0.1864, 0.8353, 0.9038], ["Y", 0.3269, 0.3039, 0.9347], ["O", 0.0984, 0.5913, 0.7892], ["O", 0.1816, 0.1465, 0.7384], ["O", 0.1455, 0.3046, 0.6134], ["O", 0.1223, 0.1352, 0.9098], ["Y", 0.1495, 0.702, 0.6388], ["Y", 0.1647, 0.4623, 0.8175], ["N", 0.1686, 0.4553, 0.7351], ["N", 0.2468, 0.3577, 0.8495], ["O", 0.3517, 0.1766, 0.6156], ["O", 0.9665, 0.0335, 0.6758], ["N", 0.8589, 0.1242, 0.7351], ["N", 0.8617, 0.1934, 0.961], ["O", 0.4876, 0.9656, 0.6138], ["O", 0.6446, 0.412, 0.6768], ["O", 0.6303, 0.9752, 0.6688], ["O", 0.4977, 0.7967, 0.8964], ["Y", 0.0959, 0.4747, 0.9439], ["O", 0.1854, 0.3398, 0.9642], ["Y", 0.4421, 0.2957, 0.6986], ["Y", 0.958, 0.3738, 0.7585], ["Y", 0.9668, 0.0351, 0.764], ["N", 0.6722, 0.3677, 0.6179], ["O", 0.0229, 0.9757, 0.9676], ["Y", 0.5064, 0.7694, 0.642], ["Y", 0.6942, 0.1902, 0.9306], ["Y", 0.6127, 0.3793, 0.7797], ["N", 0.5344, 0.44, 0.7404], ["O", 0.389, 0.0868, 0.6766], ["N", 0.8133, 0.1953, 0.6174]]}, "structure_after_r2scan": {"lattice_angstrom": [[9.228, 5.328, 0.0], [-9.228, 5.328, 0.0], [0.0, 0.0, 47.294]], "sites_fractional": [["Si", 0.0007, 0.5019, 0.5782], ["Si", 0.1638, 0.8406, 0.5819], ["Si", 0.9961, 0.0036, 0.5793], ["Si", 0.1597, 0.329, 0.5789], ["Si", 0.3259, 0.6628, 0.5792], ["Si", 0.333, 0.167, 0.5807], ["Si", 0.4881, 0.4991, 0.5837], ["Si", 0.6694, 0.8374, 0.5788], ["Si", 0.4959, 0.9935, 0.5795], ["Si", 0.6621, 0.3355, 0.5815], ["Si", 0.8318, 0.6672, 0.5715], ["Si", 0.8263, 0.1718, 0.5809], ["C", 0.1644, 0.6719, 0.5664], ["C", 0.3316, 0.0004, 0.5667], ["C", 0.1656, 0.1646, 0.5662], ["C", 0.3272, 0.4977, 0.5664], ["C", 0.4978, 0.8285, 0.5662], ["C", 0.4963, 0.3368, 0.5678], ["C", 0.662, 0.6644, 0.5673], ["C", 0.8319, 0.0048, 0.566], ["C", 0.6597, 0.1668, 0.5665], ["C", 0.8315, 0.4993, 0.5659], ["C", 0.9973, 0.8363, 0.5661], ["C", 0.9961, 0.3338, 0.5657], ["Si", 0.167, 0.6682, 0.5266], ["Si", 0.3334, 0.0002, 0.5269], ["Si", 0.1669, 0.1665, 0.5265], ["Si", 0.3324, 0.499, 0.5267], ["Si", 0.4996, 0.8328, 0.5264], ["Si", 0.4985, 0.3334, 0.5274], ["Si", 0.6647, 0.6655, 0.5259], ["Si", 0.8332, 0.0019, 0.5264], ["Si", 0.6648, 0.1666, 0.5269], ["Si", 0.8327, 0.4987, 0.5255], ["Si", 0.0007, 0.8347, 0.5256], ["Si", 0.9994, 0.3332, 0.5263], ["C", 0.1667, 0.5, 0.513], ["C", 0.3333, 0.8333, 0.513], ["C", 0.1667, 1.0, 0.513], ["C", 0.3333, 0.3333, 0.513], ["C", 0.5, 0.6667, 0.513], ["C", 0.5, 0.1667, 0.513], ["C", 0.6667, 0.5, 0.513], ["C", 0.8333, 0.8333, 0.513], ["C", 0.6667, 1.0, 0.513], ["C", 0.8333, 0.3333, 0.513], ["C", 0.0, 0.6667, 0.513], ["C", 0.0, 0.1667, 0.513], ["Si", 0.1667, 0.5, 0.473], ["Si", 0.3333, 0.8333, 0.473], ["Si", 0.1667, 1.0, 0.473], ["Si", 0.3333, 0.3333, 0.473], ["Si", 0.5, 0.6667, 0.473], ["Si", 0.5, 0.1667, 0.473], ["Si", 0.6667, 0.5, 0.473], ["Si", 0.8333, 0.8333, 0.473], ["Si", 0.6667, 1.0, 0.473], ["Si", 0.8333, 0.3333, 0.473], ["Si", 0.0, 0.6667, 0.473], ["Si", 0.0, 0.1667, 0.473], ["C", 0.1667, 0.6667, 0.4596], ["C", 0.3333, 0.0, 0.4596], ["C", 0.1667, 0.1667, 0.4596], ["C", 0.3333, 0.5, 0.4596], ["C", 0.5, 0.8333, 0.4596], ["C", 0.5, 0.3333, 0.4596], ["C", 0.6667, 0.6667, 0.4596], ["C", 0.8333, 0.0, 0.4596], ["C", 0.6667, 0.1667, 0.4596], ["C", 0.8333, 0.5, 0.4596], ["C", 0.0, 0.8333, 0.4596], ["C", 0.0, 0.3333, 0.4596], ["Si", 0.1667, 0.6667, 0.4197], ["Si", 0.3333, 0.0, 0.4197], ["Si", 0.1667, 0.1667, 0.4197], ["Si", 0.3333, 0.5, 0.4197], ["Si", 0.5, 0.8333, 0.4197], ["Si", 0.5, 0.3333, 0.4197], ["Si", 0.6667, 0.6667, 0.4197], ["Si", 0.8333, 0.0, 0.4197], ["Si", 0.6667, 0.1667, 0.4197], ["Si", 0.8333, 0.5, 0.4197], ["Si", 0.0, 0.8333, 0.4197], ["Si", 0.0, 0.3333, 0.4197], ["C", 1.0, 0.5, 0.4065], ["C", 0.1667, 0.8333, 0.4065], ["C", 0.0, 0.0, 0.4065], ["C", 0.1667, 0.3333, 0.4065], ["C", 0.3333, 0.6667, 0.4065], ["C", 0.3333, 0.1667, 0.4065], ["C", 0.5, 0.5, 0.4065], ["C", 0.6667, 0.8333, 0.4065], ["C", 0.5, 1.0, 0.4065], ["C", 0.6667, 0.3333, 0.4065], ["C", 0.8333, 0.6667, 0.4065], ["C", 0.8333, 0.1667, 0.4065], ["Si", 1.0, 0.5, 0.3665], ["Si", 0.1667, 0.8333, 0.3665], ["Si", 0.0, 0.0, 0.3665], ["Si", 0.1667, 0.3333, 0.3665], ["Si", 0.3333, 0.6667, 0.3665], ["Si", 0.3333, 0.1667, 0.3665], ["Si", 0.5, 0.5, 0.3665], ["Si", 0.6667, 0.8333, 0.3665], ["Si", 0.5, 1.0, 0.3665], ["Si", 0.6667, 0.3333, 0.3665], ["Si", 0.8333, 0.6667, 0.3665], ["Si", 0.8333, 0.1667, 0.3665], ["C", 0.1667, 0.6667, 0.3532], ["C", 0.3333, 0.0, 0.3532], ["C", 0.1667, 0.1667, 0.3532], ["C", 0.3333, 0.5, 0.3532], ["C", 0.5, 0.8333, 0.3532], ["C", 0.5, 0.3333, 0.3532], ["C", 0.6667, 0.6667, 0.3532], ["C", 0.8333, 0.0, 0.3532], ["C", 0.6667, 0.1667, 0.3532], ["C", 0.8333, 0.5, 0.3532], ["C", 0.0, 0.8333, 0.3532], ["C", 0.0, 0.3333, 0.3532], ["H", 0.1667, 0.6667, 0.3305], ["H", 0.3333, 0.0, 0.3305], ["H", 0.1667, 0.1667, 0.3305], ["H", 0.3333, 0.5, 0.3305], ["H", 0.5, 0.8333, 0.3305], ["H", 0.5, 0.3333, 0.3305], ["H", 0.6667, 0.6667, 0.3305], ["H", 0.8333, 0.0, 0.3305], ["H", 0.6667, 0.1667, 0.3305], ["H", 0.8333, 0.5, 0.3305], ["H", 0.0, 0.8333, 0.3305], ["H", 0.0, 0.3333, 0.3305], ["Si", 0.9929, 0.5152, 0.9991], ["Si", 0.1683, 0.8298, 0.0087], ["Si", 0.006, 0.998, 0.0003], ["Si", 0.1736, 0.3357, 0.9989], ["Si", 0.3319, 0.6662, 0.9967], ["Si", 0.3347, 0.1611, 0.9988], ["Si", 0.5079, 0.4971, 0.9963], ["Si", 0.6737, 0.837, 0.9983], ["Si", 0.512, 0.9997, 0.9993], ["Si", 0.6633, 0.3247, 0.9995], ["Si", 0.8358, 0.6632, 0.0072], ["Si", 0.8444, 0.1741, 0.9957], ["C", 0.1679, 0.6647, 0.0144], ["C", 0.3381, 0.9972, 0.0128], ["C", 0.1705, 0.1665, 0.0128], ["C", 0.3402, 0.5021, 0.0114], ["C", 0.5029, 0.8304, 0.0121], ["C", 0.4992, 0.3282, 0.0125], ["C", 0.6703, 0.6685, 0.0126], ["C", 0.8394, 0.0029, 0.012], ["C", 0.6731, 0.1659, 0.0128], ["C", 0.8249, 0.4928, 0.0155], ["C", 0.0023, 0.8314, 0.0155], ["C", 0.0062, 0.3433, 0.0109], ["Si", 0.1675, 0.6652, 0.0542], ["Si", 0.335, 0.0, 0.0539], ["Si", 0.1676, 0.1681, 0.0527], ["Si", 0.3351, 0.5006, 0.0518], ["Si", 0.501, 0.8326, 0.0522], ["Si", 0.4989, 0.3324, 0.0524], ["Si", 0.6663, 0.6665, 0.0533], ["Si", 0.8341, 0.0017, 0.0522], ["Si", 0.6684, 0.1661, 0.0525], ["Si", 0.8308, 0.4971, 0.0546], ["Si", 0.9996, 0.8333, 0.0554], ["Si", 0.001, 0.3354, 0.0518], ["C", 0.1667, 0.5, 0.0664], ["C", 0.3333, 0.8333, 0.0664], ["C", 0.1667, 1.0, 0.0664], ["C", 0.3333, 0.3333, 0.0664], ["C", 0.5, 0.6667, 0.0664], ["C", 0.5, 0.1667, 0.0664], ["C", 0.6667, 0.5, 0.0664], ["C", 0.8333, 0.8333, 0.0664], ["C", 0.6667, 1.0, 0.0664], ["C", 0.8333, 0.3333, 0.0664], ["C", 0.0, 0.6667, 0.0664], ["C", 0.0, 0.1667, 0.0664], ["Si", 0.1667, 0.5, 0.1065], ["Si", 0.3333, 0.8333, 0.1065], ["Si", 0.1667, 1.0, 0.1065], ["Si", 0.3333, 0.3333, 0.1065], ["Si", 0.5, 0.6667, 0.1065], ["Si", 0.5, 0.1667, 0.1065], ["Si", 0.6667, 0.5, 0.1065], ["Si", 0.8333, 0.8333, 0.1065], ["Si", 0.6667, 1.0, 0.1065], ["Si", 0.8333, 0.3333, 0.1065], ["Si", 0.0, 0.6667, 0.1065], ["Si", 0.0, 0.1667, 0.1065], ["C", 0.1667, 0.6667, 0.1198], ["C", 0.3333, 0.0, 0.1198], ["C", 0.1667, 0.1667, 0.1198], ["C", 0.3333, 0.5, 0.1198], ["C", 0.5, 0.8333, 0.1198], ["C", 0.5, 0.3333, 0.1198], ["C", 0.6667, 0.6667, 0.1198], ["C", 0.8333, 0.0, 0.1198], ["C", 0.6667, 0.1667, 0.1198], ["C", 0.8333, 0.5, 0.1198], ["C", 0.0, 0.8333, 0.1198], ["C", 0.0, 0.3333, 0.1198], ["Si", 0.1667, 0.6667, 0.1597], ["Si", 0.3333, 0.0, 0.1597], ["Si", 0.1667, 0.1667, 0.1597], ["Si", 0.3333, 0.5, 0.1597], ["Si", 0.5, 0.8333, 0.1597], ["Si", 0.5, 0.3333, 0.1597], ["Si", 0.6667, 0.6667, 0.1597], ["Si", 0.8333, 0.0, 0.1597], ["Si", 0.6667, 0.1667, 0.1597], ["Si", 0.8333, 0.5, 0.1597], ["Si", 0.0, 0.8333, 0.1597], ["Si", 0.0, 0.3333, 0.1597], ["C", 1.0, 0.5, 0.1729], ["C", 0.1667, 0.8333, 0.1729], ["C", 0.0, 0.0, 0.1729], ["C", 0.1667, 0.3333, 0.1729], ["C", 0.3333, 0.6667, 0.1729], ["C", 0.3333, 0.1667, 0.1729], ["C", 0.5, 0.5, 0.1729], ["C", 0.6667, 0.8333, 0.1729], ["C", 0.5, 1.0, 0.1729], ["C", 0.6667, 0.3333, 0.1729], ["C", 0.8333, 0.6667, 0.1729], ["C", 0.8333, 0.1667, 0.1729], ["Si", 1.0, 0.5, 0.213], ["Si", 0.1667, 0.8333, 0.213], ["Si", 0.0, 0.0, 0.213], ["Si", 0.1667, 0.3333, 0.213], ["Si", 0.3333, 0.6667, 0.213], ["Si", 0.3333, 0.1667, 0.213], ["Si", 0.5, 0.5, 0.213], ["Si", 0.6667, 0.8333, 0.213], ["Si", 0.5, 1.0, 0.213], ["Si", 0.6667, 0.3333, 0.213], ["Si", 0.8333, 0.6667, 0.213], ["Si", 0.8333, 0.1667, 0.213], ["C", 0.1667, 0.6667, 0.2263], ["C", 0.3333, 0.0, 0.2263], ["C", 0.1667, 0.1667, 0.2263], ["C", 0.3333, 0.5, 0.2263], ["C", 0.5, 0.8333, 0.2263], ["C", 0.5, 0.3333, 0.2263], ["C", 0.6667, 0.6667, 0.2263], ["C", 0.8333, 0.0, 0.2263], ["C", 0.6667, 0.1667, 0.2263], ["C", 0.8333, 0.5, 0.2263], ["C", 0.0, 0.8333, 0.2263], ["C", 0.0, 0.3333, 0.2263], ["H", 0.1667, 0.6667, 0.2489], ["H", 0.3333, 0.0, 0.2489], ["H", 0.1667, 0.1667, 0.2489], ["H", 0.3333, 0.5, 0.2489], ["H", 0.5, 0.8333, 0.2489], ["H", 0.5, 0.3333, 0.2489], ["H", 0.6667, 0.6667, 0.2489], ["H", 0.8333, 0.0, 0.2489], ["H", 0.6667, 0.1667, 0.2489], ["H", 0.8333, 0.5, 0.2489], ["H", 0.0, 0.8333, 0.2489], ["H", 0.0, 0.3333, 0.2489], ["Y", 0.1413, 0.75, 0.8173], ["Y", 0.2847, 0.6564, 0.7575], ["Y", 0.7619, 0.5272, 0.9421], ["O", 0.671, 0.3242, 0.965], ["Y", 0.0369, 0.2251, 0.8784], ["O", 0.6852, 0.8415, 0.6132], ["O", 0.2292, 0.9513, 0.8504], ["O", 0.2529, 0.8191, 0.7315], ["N", 0.9379, 0.3204, 0.8457], ["Y", 0.1882, 0.1154, 0.8245], ["N", 0.0657, 0.8931, 0.7937], ["O", 0.802, 0.082, 0.9026], ["N", 0.4837, 0.5215, 0.6198], ["O", 0.9504, 0.6802, 0.85], ["Y", 0.2535, 0.9723, 0.7635], ["Y", 0.8894, 0.002, 0.9377], ["O", 0.7011, 0.5648, 0.7938], ["Y", 0.8642, 0.3603, 0.6441], ["O", 0.93, 0.9846, 0.8512], ["N", 0.3875, 0.5614, 0.7861], ["O", 0.8881, 0.4579, 0.73], ["Y", 0.0852, 0.527, 0.7002], ["O", 0.6025, 0.9659, 0.8448], ["Y", 0.8173, 0.7433, 0.8218], ["Y", 0.4151, 0.8666, 0.6976], ["O", 0.3657, 0.1908, 0.7904], ["O", 0.6812, 0.8357, 0.9637], ["O", 0.7982, 0.7385, 0.7317], ["O", 0.9383, 0.5806, 0.6713], ["Y", 0.3803, 0.8917, 0.8746], ["O", 0.2565, 0.2525, 0.675], ["Y", 0.942, 0.4835, 0.8744], ["O", 0.9926, 0.0047, 0.614], ["O", 0.7854, 0.4011, 0.9095], ["O", 0.6551, 0.6774, 0.6727], ["Y", 0.3079, 0.907, 0.9426], ["Y", 0.2802, 0.331, 0.7627], ["N", 0.2985, 0.6689, 0.6728], ["O", 0.4005, 0.4687, 0.9097], ["N", 0.5314, 0.7973, 0.7331], ["O", 0.6083, 0.6921, 0.8454], ["Y", 0.6488, 0.9943, 0.7583], ["Y", 0.665, 0.5301, 0.642], ["N", 0.053, 0.2095, 0.792], ["Y", 0.5123, 0.145, 0.6389], ["O", 0.8276, 0.8065, 0.9072], ["Y", 0.4914, 0.666, 0.9377], ["Y", 0.0444, 0.8847, 0.8838], ["O", 0.2885, 0.6701, 0.8438], ["O", 0.4615, 0.0371, 0.9107], ["O", 0.3542, 0.8518, 0.7899], ["Y", 0.7062, 0.8802, 0.877], ["Y", 0.6009, 0.639, 0.759], ["O", 0.3113, 0.6549, 0.614], ["Y", 0.8093, 0.1263, 0.8209], ["Y", 0.7391, 0.8619, 0.7022], ["N", 0.5348, 0.5008, 0.961], ["Y", 0.3909, 0.5403, 0.8691], ["N", 0.0298, 0.343, 0.6722], ["Y", 0.7708, 0.5413, 0.7086], ["Y", 0.1518, 0.0282, 0.6452], ["O", 0.7207, 0.2065, 0.7841], ["Y", 0.4885, 0.7678, 0.8152], ["Y", 0.2478, 0.4198, 0.6484], ["O", 0.0881, 0.4351, 0.8996], ["O", 0.5174, 0.0043, 0.965], ["Y", 0.8317, 0.0251, 0.6404], ["N", 0.9704, 0.5683, 0.9657], ["O", 0.3307, 0.1318, 0.9646], ["O", 0.7243, 0.8849, 0.7902], ["N", 0.1505, 0.8577, 0.6174], ["N", 0.3061, 0.6687, 0.961], ["Y", 0.056, 0.1993, 0.7032], ["O", 0.0018, 0.5093, 0.6127], ["O", 0.1777, 0.8062, 0.9044], ["Y", 0.3074, 0.2775, 0.9348], ["O", 0.0866, 0.5526, 0.7891], ["O", 0.1809, 0.1146, 0.7381], ["O", 0.1475, 0.3109, 0.6127], ["O", 0.1073, 0.1044, 0.9099], ["Y", 0.1488, 0.6858, 0.6396], ["Y", 0.1517, 0.4239, 0.8181], ["N", 0.1567, 0.4178, 0.7351], ["N", 0.2338, 0.3204, 0.8501], ["O", 0.3383, 0.163, 0.616], ["O", 0.9571, 0.9997, 0.676], ["N", 0.8522, 0.085, 0.7352], ["N", 0.8625, 0.186, 0.9601], ["O", 0.489, 0.9719, 0.6138], ["O", 0.6126, 0.3621, 0.6767], ["O", 0.6259, 0.938, 0.6703], ["O", 0.4836, 0.7626, 0.8955], ["Y", 0.0796, 0.4564, 0.9441], ["O", 0.1832, 0.3344, 0.9639], ["Y", 0.4143, 0.246, 0.7013], ["Y", 0.9488, 0.3388, 0.7594], ["Y", 0.9605, 0.9993, 0.7648], ["N", 0.6712, 0.3535, 0.6173], ["O", 0.0196, 0.9684, 0.9676], ["Y", 0.5054, 0.7377, 0.6425], ["Y", 0.6841, 0.1704, 0.931], ["Y", 0.6011, 0.3404, 0.7812], ["N", 0.53, 0.4008, 0.741], ["O", 0.374, 0.0474, 0.6779], ["N", 0.8179, 0.1831, 0.6162]]}, "definitions": "The barrier for holes is the channel's valence edge less the insulator's, and that for electrons is the insulator's conduction edge less the channel's. By our own rule, the glass's valence edge passes over one filled level for every 20 anions, which in oxides usually puts it 0.2 to 0.7 eV under the highest, and with nitrogen can put it further. Its conduction edge passes over up to as many empty levels that are spread over fewer than ten atoms.", "run_times": ["r²SCAN and HSE06 on the channel's crystal (8 atoms): 8 s on 16 vCPUs (Intel Xeon).", "melt, quench and vibrations of the glass with PET-MAD, 6 runs (99 atoms): 997 to 1,136 s each on 4 vCPUs (Intel Xeon).", "r²SCAN relaxation of the glass in the DFT code, 6 runs (99 atoms): 90 to 743 s each on 16 vCPUs (AMD EPYC).", "levels of the glass in the DFT code, once with HSE06 and twice with dielectric-dependent PBE0, 6 runs (99 atoms): 201 to 365 s each on 16 vCPUs (AMD EPYC).", "melt and quench of the insulator on the channel with PET-MAD, 10 runs (273 atoms): 722 to 1,572 s each on 16 vCPUs (AMD EPYC, Intel Xeon).", "r²SCAN relaxation of the stack in the DFT code, 10 runs (369 atoms): 223 to 718 s each on 16 vCPUs (AMD EPYC, Intel Xeon)."]}